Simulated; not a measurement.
{"formula": "Bi4HgSeS6", "space_group": "C2/m", "property": "relaxed structure and formation energy", "method": {"name": "r²SCAN+rVV10", "program": "dft"}, "notes": ["A learned potential took the relaxation's first steps, and DFT finished it. No distortion of lower symmetry was looked for, except any that an order of spins or orbitals brings, so the crystal may be unstable against one.", "The values with spin–orbit coupling rest on a further run, with no atom moved. All the others leave it out. In our tests on four compounds of Pb, formation energies lay 0.12 eV per atom below measured enthalpies on average without the coupling, and 0.03 below with it.", "The hull is built from a list of measured and predicted phases of these elements, in the same method. Most of those were relaxed by a learned potential and then loosely by DFT, which in a few left the potential's cell as it was.", "Without spin–orbit coupling, which lowers free atoms of Tl, Pb, Bi and Po, the cohesive energy is too high.", "A label such as Bi1 counts that element's sites, in the structure's order.", "Our list of phases has no other structure of this formula, so none was compared.", "Its two gaps alone don't show whether spin–orbit coupling has inverted the bands.", "Without spin–orbit coupling, the gap in r²SCAN+rVV10 of a compound of Pb, Bi or Po can be far wider than the real one, as it is in PbTe and Bi₂Te₃.", "With spin–orbit coupling a gap in r²SCAN+rVV10 is usually too narrow, unless the bands are inverted, so it needn't be nearer the real one than the gap without."], "structure": {"cell": {"a": 13.667, "b": 4.063, "c": 11.621, "beta": 106.15}, "sites": [["Bi", "4i", 0.1241, 0, 0.4231], ["Bi", "4i", 0.3155, 0, 0.1583], ["Hg", "2a", 0, 0, 0], ["Se", "2d", 0, 0.5, 0.5], ["S", "4i", 0.0349, 0, 0.8088], ["S", "4i", 0.2613, 0, 0.6419], ["S", "4i", 0.3285, 0, 0.9387]], "relaxed_in": "r²SCAN+rVV10", "before_relaxation": {"source": "a calculated one, made by putting other elements into a structure from the Materials Project or the Crystallography Open Database and relaxing it with the learned potential PET-OMat", "space_group": "C2/m", "cell": {"a": 13.978, "b": 4.129, "c": 11.872, "beta": 106.59}, "sites": [["Bi", "4i", 0.125, 0, 0.4268], ["Bi", "4i", 0.3181, 0, 0.1529], ["Hg", "2a", 0, 0, 0], ["Se", "2d", 0, 0.5, 0.5], ["S", "4i", 0.0359, 0, 0.8123], ["S", "4i", 0.2642, 0, 0.638], ["S", "4i", 0.3259, 0, 0.9362]]}}, "values": {"formation_energy_eV_per_atom": -0.411, "energy_above_hull_meV_per_atom": 13, "cohesive_energy_eV_per_atom": 3.08, "band_gap_eV": 1.17, "gap_is_direct": false, "least_direct_gap_eV": 1.19, "density_g_per_cm3": 7.01, "volume_Å3_per_atom": 25.83, "magnetic_order": "none", "formation_energy_with_spin_orbit_eV_per_atom": -0.308, "band_gap_with_spin_orbit_eV": 0.54, "least_direct_gap_with_spin_orbit_eV": 0.56, "dimensions_of_bonding": 3, "is_polar": false, "nearest_neighbours_Å": {"Hg–S": 2.4, "Bi–S": 2.61, "Bi–Se": 2.94}, "neighbours": {"Bi1": "4 S (1 at 2.71, 2 at 2.79 and 1 at 2.95 Å) and 2 Se at 2.94 Å [BiS₄Se₂ octahedron, angles 86 to 95°]", "Bi2": "5 S (1 at 2.61 and 4 at 2.83 Å)", "Hg": "6 S (2 at 2.40 and 4 at 3.03 Å, the nearest two 180° apart)", "Se": "4 Bi at 2.94 Å", "S1": "1 Hg at 2.40 Å and 3 Bi (2 at 2.83 and 1 at 2.95 Å)", "S2": "3 Bi (1 at 2.71 and 2 at 2.79 Å)", "S3": "3 Bi (1 at 2.61 and 2 at 2.83 Å) and 2 Hg at 3.03 Å"}, "shortest_distances_of_other_pairs_Å": {"Bi–Bi": 3.97}, "lowest_mixture_of_other_formulas": [{"formula": "Bi2HgS4", "space_group": "C2/m", "share_of_atoms": 0.583, "formation_energy_eV_per_atom": -0.404, "structure_is_from": "the Materials Project"}, {"formula": "Bi2S3", "space_group": "Pnma", "share_of_atoms": 0.208, "formation_energy_eV_per_atom": -0.454, "structure_is_from": "the Materials Project"}, {"formula": "Bi2Se2S", "space_group": "R-3m", "share_of_atoms": 0.208, "formation_energy_eV_per_atom": -0.445, "structure_is_by_analogy": true}], "energy_above_that_mixture_meV_per_atom": 13}, "notes_on_the_results": {"notes": ["Through its 2 Se and 4 S, Bi1 shares edges with 5 Bi, and corners with 4 Bi (Bi–S/Se–Bi 116 to 180°) and 1 Hg. Through its 5 S, Bi2 shares edges with 4 Bi and 3 Hg, and corners with 2 Bi (Bi–S–Bi 116°) and 2 Hg. Through its 6 S, Hg shares edges with 6 Bi and 2 Hg, and corners with 6 Bi.", "The formation energy is relative to rhombohedral Bi, solid Hg, trigonal Se and orthorhombic S₈.", "No moments survive from a start with parallel spins.", "The band gap is indirect, from a point near k = (1, 0, −0.17) to the zone-boundary point k = (1, 0, 0). At their nearest, the two edges' k-points lie 0.09 Å⁻¹ apart. The least direct gap lies at a point near k = (1, 0, −0.11). Here k is in the reciprocal axes of the conventional cell."], "on_the_method": {"known_error": "On compounds with a large volume per atom in our tests, it missed measured formation enthalpies by 0.06 eV per atom and volumes by 1.7% on average. Its competing phases and elements may have used any of our builds. Put on one zero, their energies agreed within 0.13 meV per atom in nine of ten, but about one magnetic run in fifty ended in another state."}}, "run_times": {"relaxation_and_ground_state": ["The learned potential PET-MAD, first guess at the structure, which DFT may not use (12 atoms): 9 s on 4 vCPUs (AMD EPYC).", "r²SCAN+rVV10 single point, 2 runs (12 atoms): 12 s (25 k-points) and 36 s (36 k-points, spin-polarised) on 4 vCPUs (Intel Xeon).", "r²SCAN+rVV10 single point (12 atoms, 120 k-points): 11 s on 16 vCPUs (Intel Xeon).", "r²SCAN+rVV10 relaxation (12 atoms, 36 k-points, 9 steps): 19 s on 16 vCPUs (Intel Xeon).", "r²SCAN+rVV10 single point with band energies (12 atoms, 36 k-points, bands at 73 k-points): 11 s on 16 vCPUs (Intel Xeon).", "r²SCAN+rVV10 single point with band energies, 2 runs (12 atoms, 36 k-points): 24 s (bands at 11 k-points) and 26 s (bands at 26 k-points) on 4 vCPUs (Intel Xeon).", "r²SCAN+rVV10+SOC single point with band energies, 2 runs (12 atoms, 25 k-points): 18 s (bands at 13 k-points) and 18 s (with a search for the band edges over many further k-points) on 16 vCPUs (Intel Xeon).", "Together these used 28 vCPU-minutes."]}}